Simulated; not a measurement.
{"formula": "LaCu2InSn", "space_group": "P4/nmm", "property": "optical response and colour of a metal", "method": {"name": "r²SCAN", "program": "dft", "known_error": "In our tests on 21 metals, its reflectance near 633 nm missed the measured one by 4 percentage points in the median, but by 19 to 28 in copper, TiN and AuAl₂, and in an earlier test by 38 in VN."}, "notes": ["The spectrum is that of independent particles, without local fields or spin–orbit coupling. The free electrons' damping isn't calculated, but taken as 0.1 eV. The transitions between bands are smeared by 0.1 eV, and their lifetimes, which would smooth peaks and dips, are left out.", "A reflectance is a flat surface's at normal incidence, and the colour is that of its mirror reflection in daylight. They and ε are means over polarisations. The film is free-standing and has that mean ε, and the sunlight is AM1.5G. The sphere is far smaller than the wavelength, and a value for a range is a mean over photon energy. The dip is the lowest clear local minimum from 390 to 750 nm, and its place is only rough.", "r²SCAN puts the filled d bands of Cu too high, so any transitions from them begin too low, in a true metal by some tenths of an eV. r²SCAN misplaces the f levels of La, so the transitions from or to them are unreliable.", "The lowest plasmon is taken as the first energy at which ε₁ rises through zero with an ε₂ under 2, or under 5 if that zero is sharp. The strongest peak of energy loss can lie far higher. Over 8 eV ε₁ often grazes zero, so the plasmon can be many eV wide, and another zero could have counted. Its energy hasn't been tested against measurement."], "values": {"unscreened_plasma_energy_of_free_electrons_eV": 4.88, "least_unscreened_plasma_energy_over_polarisations_eV": 4.33, "polarisation_of_plasmon_and_onset": "across c", "lowest_plasmon_eV": 12.76, "interband_onset_eV": null, "reflectance_percent": {"450 nm": 46, "550 nm": 49, "633 nm": 49, "650 nm": 50}, "permittivity_at_633_nm": {"ε1": 0.05, "ε2": 15}, "dip_in_reflectance": {"wavelength_nm": 400, "reflectance_percent": 43}, "interband_ε2": {"0.5 eV": 55, "0.75 eV": 29, "1 eV": 21, "1.25 eV": 15, "1.5 eV": 13, "2 eV": 15, "3 eV": 11, "5 eV": 8.3}, "colour_CIELAB": {"L*": 75, "a*": 0, "b*": 3, "C*": 3}, "sunlight_absorbed_by_an_opaque_piece_percent": 43, "daylight_through_a_10_nm_film_percent": 30, "width_of_hyperbolic_range_eV": 0.0, "absorption_of_a_small_sphere_in_water_um2_per_um3": {"400 to 700 nm": 18, "700 to 1350 nm": 8.1}, "mean_interband_ε2_from_800_to_2500_nm": 24}, "structure": {"origin_choice": 2, "cell": {"a": 4.46, "c": 10.744}, "sites": [["La", "2c", 0.25, 0.25, 0.2374], ["Cu", "2a", 0.75, 0.25, 0], ["Cu", "2c", 0.25, 0.25, 0.6363], ["In", "2b", 0.75, 0.25, 0.5], ["Sn", "2c", 0.25, 0.25, 0.8731]], "relaxed_in": "r²SCAN", "starting_structure": "a calculated one from the Open Quantum Materials Database"}, "ground_state": {"method": "r²SCAN", "program": "dft", "energy_above_hull_meV_per_atom": 0, "magnetic_order": "none"}, "notes_on_the_results": {"notes": ["The free electrons' plasma energy is 4.88 eV (5.1 across c and 4.3 along c). The plasmon is given for light polarised across c, where the crystal conducts best. That polarisation's ε₁ first rises through zero at 1.54 eV, but with an ε₂ of 15 that is too damped to count as a plasmon. The lowest zero that is sharp, or has little loss, is the plasmon at 12.76 eV.", "For light polarised across c, the ε₂ of the transitions between bands is already over 1 at 0.3 eV, the lowest energy that is looked at, so no onset is given. A clear window, in which it stays under 1 just above the plasmon, is looked for only where the plasmon lies under 5 eV.", "At 633 nm, by axis, ε is −0.35 + 17i across c and 0.86 + 12i along c. Depending on the polarisation, it reflects 52% across c and 44% along c, a contrast of 8 points.", "The absorption of a small sphere of it in water has no strong, clear peak between 0.5 and 5 eV, but rises to 65 μm² per μm³ by 5 eV. The sphere's plasmon needs ε₁ near −3.5 and a small ε₂.", "From 1.86 eV to 2.96 eV, ε₁ is negative for one polarisation and positive for another, and that is the widest of several such stretches. But to count as hyperbolic it has to be larger in size than ε₂ in both, and no such range is 0.05 eV wide. Within that stretch it comes nearest at 2.40 eV, where ε is −1.4 + 14i across c and 1.2 + 11i along c."]}, "run_times": {"this_property": ["r²SCAN single point with independent-particle optics (10 atoms, 294 k-points, 147-point k-mesh for the optics, 163 bands, k·p interpolation between the k-points): 88 s on 4 vCPUs (AMD EPYC)."]}}